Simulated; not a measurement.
{"material": "amorphous SiO₂/largely crystalline HfO₂ with an oxide layer of 75% Pm and 25% Pb", "family": "dipole layers between amorphous silica and largely crystalline hafnia", "design": {"dopant": "Pm", "codopant": "Pb", "share": 25}, "added_cations_1e14_per_cm2": {"Pb": 1.81, "Pm": 5.44}, "method": "Learned potentials made this structure. NEP89 quenched the two films, and PET-MAD relaxed them, and then, with every mass set to 25 u, melted the middle of the stack at 5000 K, held it at 3200 K for 4.5 ps, cooled it to 1400 K in 9 ps and then to 100 K, and relaxed it. r²SCAN in our DFT code at 500 eV (PAW, Γ point, dipole correction) then relaxed it for up to 12 steps, towards 0.12 eV/Å. Atoms tagged 0 stayed where the potentials put them, and those tagged 2 moved as one body. The undoped stacks' and crystalline oxides' values were calculated beforehand in our DFT code, with the same PAW files. A threshold shift is the vacuum step of a blank, which is the same stack with a layer of HfO₂, less this stack's. The learned potential is poor for open 4f shells, so it melted La in place of Pm, and only the DFT relaxation tells the two apart. There Pm is trivalent, with its 4f electrons held in the core, so their levels are left out of the gap.", "check_against_measurements": "This method missed its check: for six elements, differences between mean shifts were 0.32 V off, where 0.25 was allowed and predicting no change gives 0.44. That supports a large change's direction, and not its size. The other quantities are unchecked. No measured shift was compared for Pb. No measured shift was compared for Pm.", "limits": "There is no silicon channel, gate metal or fixed charge, and the layer was put at the interface by hand. The potentials have no explicit long-range electrostatics. PET-MAD's energies favour large dipoles more than r²SCAN's do, so it probably exaggerates differences between layers. The slab's free faces can set its gap. The melt's height is fixed by an assumed volume for each oxide, which the added thickness mostly repeats.", "note": "This is one small glass. Its step scatters from glass to glass by 0.6 to 1.2 V, depending on the layer, so only the mean of many is a prediction. A state's shares are as our DFT code divides it among the atoms, and another division would give other shares.", "caution": "Some of these results are doubtful; see the notes after them.", "zero_of_the_shifts": "The blank only adds HfO₂ to HfO₂, which should shift nothing, yet its vacuum step lies 0.26 ± 0.05 V from that of the stack with no layer, for an unknown cause. So the zero of these shifts is unsure by about that much, and those from the blank were mostly more negative than the measured ones.", "threshold_shift_of_all_cells_V": {"mean": -0.621, "standard_error": 0.069, "cells": 128, "mean_from_the_stack_with_no_layer": -0.356}, "r2SCAN": {"vacuum_step_hafnia_less_silica_eV": -1.421, "slab_gap_eV": 3.825, "highest_filled_state_shares": {"Si": 0.0, "O": 0.95, "Hf": 0.05, "Pm": 0.0, "Pb": 0.0}, "lowest_empty_state_shares": {"Si": 0.0, "O": 0.45, "Hf": 0.08, "Pm": 0.04, "Pb": 0.42}, "threshold_shift_V": -0.496, "largest_force_left_eV_per_angstrom": 0.069, "dopants": {"Pb": {"effective_coordination_number": 2.92, "oxygen_bond_angstrom": 2.334, "share_of_its_oxygens_on_Si": 0.17, "share_of_its_oxygens_on_Hf": 1.0}, "Pm": {"effective_coordination_number": 5.03, "oxygen_bond_angstrom": 2.348, "share_of_its_oxygens_on_Si": 0.46, "share_of_its_oxygens_on_Hf": 0.68}}, "Si_O_Si_bridges": 41, "oxygens_on_one_Si": 14, "O_O_bonds": 0}, "structure_from_the_learned_potentials": {"cell_angstrom": [10.5, 10.5, 29.0], "elements": "Si Si O O Si O Si O O O O O Si O O O Si O O O O Si O O Si O O O O O Si O O O O O O Si O O Si O O O Si O O O O O O Si O Si O O O Si O Si Si O Si Si Si Si Si O Si O Si O O O O Hf O Hf O O Hf O O Hf Hf Hf O Hf Hf O Hf O O O O O O O O Hf Hf O O O Hf Hf O Hf O O O O O Hf O O Hf Hf O O O Hf O O O O O Hf O O O Hf Hf O O O O Hf Hf Hf O O O O O Pm O O Pb O O O O Pm Pb O Pm Pm Pm O Pm O O", "tags": "1110110010101001010011110011100110001110111001110010000001111010000001102221222211111211211112222121222122122211211222111121112111222122112121211111111111111111111", "positions_angstrom": [[2.529, 9.818, 12.127], [0.28, 5.95, 10.412], [9.745, 7.207, 9.833], [8.092, 8.083, 7.523], [0.283, 3.09, 8.812], [9.056, 2.033, 18.193], [3.524, 4.917, 7.549], [3.116, 3.634, 6.604], [2.477, 10.209, 10.54], [4.098, 6.416, 5.057], [4.067, 2.949, 11.107], [0.769, 2.7, 5.628], [0.705, 9.994, 14.633], [2.774, 8.664, 6.027], [2.64, 6.227, 7.19], [7.649, 1.584, 9.496], [5.498, 5.743, 5.689], [0.402, 4.605, 9.442], [1.29, 6.825, 5.101], [4.812, 10.078, 5.621], [3.799, 8.081, 9.788], [4.66, 3.471, 9.729], [8.359, 3.944, 10.489], [5.115, 10.273, 10.355], [6.309, 0.128, 5.815], [5.06, 5.32, 7.196], [4.065, 6.133, 11.723], [4.461, 9.175, 15.18], [3.488, 4.396, 9.058], [6.863, 2.955, 7.258], [2.055, 2.389, 6.584], [5.117, 2.154, 8.868], [7.123, 6.582, 14.101], [10.346, 6.828, 7.442], [1.585, 2.335, 8.142], [8.13, 5.674, 8.536], [1.568, 8.871, 15.421], [7.504, 1.904, 13.172], [6.235, 8.917, 12.407], [6.619, 6.899, 5.633], [8.675, 2.373, 10.467], [10.205, 2.144, 9.996], [7.297, 6.319, 11.003], [3.594, 10.123, 8.056], [2.75, 7.057, 5.796], [1.761, 6.565, 10.325], [5.961, 4.433, 9.777], [4.036, 1.437, 15.023], [6.418, 1.572, 5.056], [9.166, 7.465, 5.201], [8.604, 1.823, 11.99], [3.431, 10.082, 6.45], [10.021, 4.987, 5.691], [7.791, 7.989, 5.916], [2.642, 0.963, 6.086], [6.151, 4.342, 5.082], [6.517, 0.387, 7.4], [3.116, 7.133, 10.941], [2.716, 8.199, 12.199], [3.758, 9.703, 9.606], [5.456, 10.239, 11.962], [9.66, 3.036, 7.611], [7.393, 5.133, 9.923], [9.029, 7.041, 8.362], [10.364, 6.546, 5.831], [6.956, 3.012, 5.625], [6.589, 1.735, 8.286], [8.534, 3.008, 5.229], [9.867, 3.431, 6.036], [10.22, 5.843, 11.912], [4.6, 0.157, 15.801], [7.341, 9.453, 5.363], [5.993, 7.368, 23.938], [8.385, 9.117, 21.931], [3.186, 0.368, 23.885], [5.71, 4.02, 18.554], [5.664, 2.118, 22.127], [9.802, 0.364, 22.416], [5.992, 0.369, 23.938], [3.136, 9.119, 21.928], [2.366, 1.993, 16.457], [6.971, 8.957, 18.258], [1.686, 3.859, 19.706], [3.11, 2.395, 19.706], [3.086, 8.402, 16.644], [7.137, 9.117, 23.515], [3.704, 3.068, 17.732], [7.946, 2.077, 19.88], [4.551, 7.368, 22.411], [7.228, 7.329, 20.202], [5.741, 7.273, 18.832], [3.95, 10.445, 12.655], [3.406, 6.684, 15.722], [5.664, 5.617, 22.126], [3.135, 2.119, 21.929], [0.744, 0.365, 23.941], [3.135, 5.621, 21.929], [4.393, 3.872, 20.204], [8.434, 3.869, 23.89], [5.576, 0.049, 18.616], [1.889, 5.615, 23.516], [5.993, 3.869, 23.94], [0.414, 9.117, 22.128], [4.506, 8.72, 18.076], [7.138, 5.617, 23.516], [1.888, 2.116, 23.516], [5.919, 4.122, 16.457], [7.138, 2.117, 23.516], [0.743, 3.866, 23.944], [3.184, 3.868, 23.884], [9.75, 7.431, 20.267], [4.43, 7.219, 20.312], [8.385, 2.119, 21.932], [7.053, 4.754, 14.853], [9.695, 9.251, 18.127], [3.185, 7.368, 23.887], [9.801, 7.366, 22.416], [4.552, 3.869, 22.412], [4.104, 0.584, 19.961], [6.226, 2.044, 18.591], [6.822, 3.387, 13.362], [0.09, 3.39, 18.532], [0.413, 5.616, 22.129], [4.915, 5.016, 14.339], [1.299, 10.237, 13.09], [9.949, 5.352, 18.391], [0.412, 2.116, 22.131], [3.988, 4.818, 16.131], [9.515, 3.708, 20.306], [4.367, 5.699, 18.074], [0.745, 7.366, 23.941], [1.89, 9.115, 23.515], [9.801, 3.866, 22.417], [2.761, 3.592, 15.155], [8.434, 7.368, 23.891], [8.434, 0.366, 23.889], [6.995, 5.71, 18.284], [8.432, 5.617, 19.808], [4.552, 0.369, 22.413], [8.363, 9.03, 19.807], [5.663, 9.119, 22.125], [7.058, 0.198, 20.041], [8.385, 5.62, 21.931], [0.751, 3.309, 16.654], [1.746, 7.848, 18.133], [8.51, 7.393, 12.398], [7.11, 3.942, 20.016], [1.566, 1.527, 18.535], [10.496, 3.429, 14.467], [9.701, 0.242, 20.323], [6.027, 0.341, 16.543], [3.398, 0.15, 16.996], [6.194, 1.062, 12.622], [1.128, 9.816, 19.476], [10.25, 7.268, 16.99], [8.933, 4.633, 15.278], [2.544, 6.009, 19.715], [4.839, 7.279, 13.58], [4.307, 2.994, 13.231], [9.656, 9.541, 14.714], [8.546, 0.298, 16.438], [0.885, 0.912, 15.45], [8.192, 1.556, 14.569]]}, "structure_after_r2SCAN": {"cell_angstrom": [10.5, 10.5, 29.0], "elements": "Si Si O O Si O Si O O O O O Si O O O Si O O O O Si O O Si O O O O O Si O O O O O O Si O O Si O O O Si O O O O O O Si O Si O O O Si O Si Si O Si Si Si Si Si O Si O Si O O O O Hf O Hf O O Hf O O Hf Hf Hf O Hf Hf O Hf O O O O O O O O Hf Hf O O O Hf Hf O Hf O O O O O Hf O O Hf Hf O O O Hf O O O O O Hf O O O Hf Hf O O O O Hf Hf Hf O O O O O Pm O O Pb O O O O Pm Pb O Pm Pm Pm O Pm O O", "tags": "1110110010101001010011110011100110001110111001110010000001111010000001102221222211111211211112222121222122122211211222111121112111222122112121211111111111111111111", "positions_angstrom": [[2.704, 9.626, 12.073], [0.311, 5.953, 10.395], [9.753, 7.206, 9.832], [8.092, 8.083, 7.523], [0.297, 3.1, 8.794], [9.347, 1.667, 17.865], [3.524, 4.917, 7.549], [3.116, 3.634, 6.604], [2.564, 10.027, 10.506], [4.098, 6.416, 5.057], [4.072, 2.902, 11.098], [0.769, 2.7, 5.628], [0.858, 9.694, 14.538], [2.774, 8.664, 6.027], [2.64, 6.227, 7.19], [7.671, 1.54, 9.468], [5.498, 5.743, 5.689], [0.404, 4.613, 9.425], [1.29, 6.825, 5.101], [4.812, 10.078, 5.621], [3.873, 7.948, 9.626], [4.658, 3.441, 9.728], [8.382, 3.873, 10.486], [5.226, 10.099, 10.263], [6.309, 0.128, 5.815], [5.06, 5.32, 7.196], [4.218, 5.963, 11.492], [4.678, 8.826, 14.88], [3.496, 4.385, 9.054], [6.863, 2.955, 7.258], [2.055, 2.389, 6.584], [5.112, 2.115, 8.867], [7.341, 6.423, 14.014], [10.346, 6.828, 7.442], [1.585, 2.335, 8.142], [8.13, 5.674, 8.536], [1.742, 8.592, 15.341], [7.704, 1.634, 13.085], [6.365, 8.728, 12.308], [6.619, 6.899, 5.633], [8.73, 2.309, 10.418], [10.257, 2.116, 9.948], [7.302, 6.226, 11.03], [3.594, 10.123, 8.056], [2.75, 7.057, 5.796], [1.792, 6.563, 10.307], [5.996, 4.356, 9.735], [4.31, 1.117, 14.821], [6.418, 1.572, 5.056], [9.166, 7.465, 5.201], [8.767, 1.619, 11.883], [3.431, 10.082, 6.45], [10.021, 4.987, 5.691], [7.791, 7.989, 5.916], [2.642, 0.963, 6.086], [6.151, 4.342, 5.082], [6.517, 0.387, 7.4], [3.245, 6.999, 10.81], [3.017, 8.027, 12.144], [3.834, 9.576, 9.542], [5.585, 10.049, 11.859], [9.66, 3.036, 7.611], [7.413, 5.076, 9.922], [9.029, 7.041, 8.362], [10.364, 6.546, 5.831], [6.956, 3.012, 5.625], [6.589, 1.735, 8.286], [8.534, 3.008, 5.229], [9.867, 3.431, 6.036], [10.263, 5.848, 11.899], [4.853, -0.209, 15.535], [7.341, 9.453, 5.363], [6.298, 7.02, 23.614], [8.69, 8.769, 21.607], [3.49, 0.019, 23.562], [5.978, 3.662, 18.25], [5.968, 1.77, 21.803], [10.107, 0.016, 22.092], [6.297, 0.02, 23.614], [3.44, 8.77, 21.605], [2.666, 1.653, 16.183], [7.319, 8.639, 17.931], [1.983, 3.543, 19.392], [3.373, 2.05, 19.416], [3.363, 8.048, 16.402], [7.441, 8.769, 23.192], [3.974, 2.7, 17.458], [8.241, 1.742, 19.561], [4.856, 7.019, 22.087], [7.536, 6.994, 19.872], [6.063, 6.939, 18.51], [4.099, 10.332, 12.554], [3.608, 6.38, 15.379], [5.968, 5.269, 21.802], [3.44, 1.77, 21.605], [1.048, 0.016, 23.618], [3.44, 5.272, 21.605], [4.669, 3.545, 19.888], [8.738, 3.52, 23.566], [5.868, -0.288, 18.347], [2.193, 5.266, 23.192], [6.297, 3.52, 23.616], [0.718, 8.768, 21.804], [4.84, 8.386, 17.754], [7.442, 5.268, 23.192], [2.193, 1.767, 23.192], [6.14, 3.809, 16.168], [7.442, 1.768, 23.193], [1.048, 3.517, 23.62], [3.488, 3.519, 23.56], [10.052, 7.096, 19.944], [4.765, 6.862, 19.989], [8.689, 1.77, 21.608], [7.318, 4.551, 14.677], [10.03, 8.935, 17.814], [3.489, 7.02, 23.563], [10.105, 7.017, 22.092], [4.856, 3.52, 22.088], [4.403, 0.243, 19.668], [6.525, 1.697, 18.266], [7.056, 3.123, 13.262], [0.383, 3.053, 18.241], [0.717, 5.267, 21.806], [5.184, 4.76, 14.063], [1.434, 9.944, 13.007], [10.21, 4.993, 18.086], [0.717, 1.768, 21.807], [4.218, 4.53, 15.814], [9.798, 3.339, 19.992], [4.612, 5.374, 17.754], [1.049, 7.017, 23.617], [2.194, 8.766, 23.191], [10.105, 3.517, 22.093], [3.069, 3.24, 14.827], [8.738, 7.02, 23.567], [8.739, 0.018, 23.565], [7.273, 5.363, 17.954], [8.722, 5.269, 19.479], [4.857, 0.021, 22.089], [8.689, 8.69, 19.493], [5.968, 8.77, 21.802], [7.364, -0.14, 19.733], [8.689, 5.271, 21.607], [1.138, 3.08, 16.401], [2.096, 7.466, 17.956], [8.577, 7.335, 12.34], [7.396, 3.605, 19.691], [1.84, 1.156, 18.285], [10.756, 3.136, 14.266], [10.011, -0.11, 20.007], [6.288, -0.043, 16.263], [3.654, -0.212, 16.731], [6.359, 0.861, 12.498], [1.377, 9.48, 19.121], [10.572, 6.958, 16.691], [9.179, 4.32, 15.091], [2.941, 5.627, 19.4], [5.071, 6.959, 13.319], [4.669, 2.682, 13.116], [9.823, 9.187, 14.592], [8.719, -0.069, 16.26], [1.04, 0.624, 15.316], [8.379, 1.191, 14.443]]}, "notes_on_the_results": {"known_limit": "Where our DFT code holds a lanthanide's 4f shell in the core, it uses pslibrary's PAW files with an added f projector. That projector was set by agreement with VASP, so a repeat in VASP isn't wholly independent. "}, "run_times": ["melt and quench of 2 cells with the learned potential PET-MAD, 64 runs (163 atoms): 2,333 to 4,987 s each on 4 vCPUs (AMD EPYC, Intel Xeon).", "r²SCAN relaxation in our DFT code, 128 runs (163 atoms): 156 to 1,598 s each on 16 vCPUs (AMD EPYC, Intel Xeon).", "HSE06 single point in our DFT code, 4 runs (163 atoms): 1,265 to 1,348 s each on 16 vCPUs (AMD EPYC, Intel Xeon)."]}